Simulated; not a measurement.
{"formula": "K2SO4", "space_group": "Pnma", "property": "the elastic constants, and the bulk, shear and Young's moduli", "method": {"name": "small strains, starting from the crystal as relaxed in vdW-DF-cx", "program": "VASP 6.6.1", "run_in": "vdW-DF-cx", "as_run": ["VASP strained the relaxed crystal, in vdW-DF-cx."], "in_general": "The cell is strained slightly along each independent direction, its atoms are relaxed, and the elastic constants are read from the stresses, in the ground state's own method and magnetic order. The moduli are Hill's means for a dense polycrystal at 0 K. They say how a perfect crystal gives at first, and nothing of when it yields or breaks. Our DFT code, VASP or ABINIT gives the forces and stresses, and our own scripts fit the constants to them. Outside our DFT code they also relax the atoms, and they correct VASP's stress for its cutoff."}, "notes": ["VASP strained the relaxed crystal, in vdW-DF-cx."], "structure": {"cell": {"a": 7.488, "b": 5.755, "c": 10.078}, "sites": [["K", "4c", 0.0114, 0.25, 0.1994], ["K", "4c", 0.3308, 0.25, 0.9108], ["S", "4c", 0.2671, 0.25, 0.5801], ["O", "4c", 0.2003, 0.25, 0.4396], ["O", "4c", 0.4659, 0.25, 0.5832], ["O", "8d", 0.1974, 0.0376, 0.6487]], "relaxed_in": "vdW-DF-cx", "starting_structure": "a measured one from the Crystallography Open Database"}, "values": {"bulk_modulus_in_GPa": 30, "shear_modulus_in_GPa": 17, "Young's_modulus_in_GPa": 44}, "notes_on_the_results": {"notes": ["Elastic constants in GPa (atoms relaxed under strains of about 1%, x along a and y in the plane of a and b): C₁₁ = 56.0, C₁₂ = 19.4, C₁₃ = 17.9, C₂₂ = 51.6, C₂₃ = 15.8, C₃₃ = 53.4, C₄₄ = 13.3, C₅₅ = 19.3, C₆₆ = 19.3.", "A polycrystal, by Hill's mean: bulk modulus 29.6 GPa, shear modulus 17.4 GPa, Young's modulus 43.6 GPa, Poisson's ratio 0.25."]}, "run_times": {"this_calculation": ["The learned potential PET-OMat, finite-difference Hessian to precondition DFT's relaxation, 7 runs (28 atoms): 11 to 14 s each on 4 vCPUs (Intel Xeon), summing to 86 s.", "VASP, vdW-DF-cx relaxation in a fixed cell for the elastic constants, 7 runs (28 atoms, 54 k-points): from 4.2 min (2 steps) to 20 min (9 steps) on 32 vCPUs, summing to 83 min.", "Together these used 44 vCPU-hours."]}}